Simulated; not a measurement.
{"formula": "Cr4CoIr3", "space_group": "I4/mmm", "property": "altermagnetism and spin splitting", "method": {"name": "r²SCAN", "program": "dft", "known_error": "Its classing of a given order agreed with a second analysis for all 137 antiferromagnets in our tests, so it is as sure as the calculated order and structure."}, "notes": ["The values leave out spin–orbit coupling.", "The remaining notes are on the crystal's structure and ground state.", "r²SCAN puts the magnetic metals Cr, Fe and Co too low in energy beside many of their compounds, so one that has been made can seem unstable, most of all where that element is among its competing phases.", "r²SCAN can give a metal moments that are too large, or that the real one lacks, and can choose the wrong order.", "r²SCAN's large moments on Cr made several metals' volumes over 5% too large in our tests."], "caution": "The crystal's structure or ground state is in some doubt; see the notes after the results.", "structure": {"cell": {"a": 3.772, "c": 14.788}, "sites": [["Cr", "8g", 0, 0.5, 0.1225], ["Co", "2a", 0, 0, 0], ["Ir", "2b", 0, 0, 0.5], ["Ir", "4e", 0, 0, 0.2494]], "relaxed_in": "r²SCAN", "starting_structure": "a calculated one from the Alexandria database"}, "values": {"is_altermagnet": false, "largest_spin_moment_within_a_sphere_μB": 2.64}, "ground_state": {"method": "r²SCAN", "program": "dft", "energy_above_hull_meV_per_atom": 72, "magnetic_order": "antiferromagnetic"}, "notes_on_the_results": {"notes": ["In the calculated order, spins are opposed in half of the Co–Cr pairs at 2.62 Å and in all of the Cr–Cr pairs at 2.67 Å. The real crystal's pattern can be another.", "It isn't an altermagnet, since a translation takes one spin's atoms to the other's, which makes the two spins' bands the same at every k-point. None of the orders that were searched is one.", "The remaining notes are on the crystal's structure and ground state.", "In its magnetic order, a distortion shifts atoms by up to 0.01 Å, which is averaged out in the structure that is given."]}}